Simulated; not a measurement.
{"guest": "Mg", "face": "Ta(110)", "about": "Mg in place of Ta, from the face inwards. That bears on whether it gathers at the face of a growing film of Ta, or is buried in it.", "method": "Plane-wave PAW DFT in VASP 6.6.1, with its usual datasets at 450 eV. rev-vdW-DF2 made the structures, from the proposals of the learned potential PET-MAD. RPBE, BEEF-vdW and r²SCAN+rVV10 are single points on those, with all lengths scaled to each one's own lattice. The face is an ideal one, in a small cell with no other defect, and energies are electronic unless they say otherwise. The slab is Ta48, 11.6 Å thick with its lowest 16 atoms held, in a cell of 0.62 nm² by 25.2 Å. Its k-mesh is 3×3 for structures and 4×4 shifted for energies, which are extrapolated from a Gaussian smearing of 0.2 eV, and have a dipole correction. The slab's runs have no spin, and each state was tested for a magnet from one start in rev-vdW-DF2. Against rev-vdW-DF2's, lengths are +1.2% in RPBE, +0.7% in BEEF-vdW, +0.1% in r²SCAN+rVV10. The guest is counted from solid Mg, and the atom that it replaces from solid Ta.", "search": "One Ta atom was replaced in each of 3 of its planes. At each site, PET-MAD relaxed 32 starts up to 1.5 Å off the site, and DFT the lowest one or two that stayed within 2.4 Å of it and left the other atoms on theirs. Any structure in which whole planes of the film had slid was set aside, even if lower, since these values are for the unfaulted film. The guest may be lower between the atoms, on top of the face, or where a neighbour has filled the site, none of which is sought here, and nor is any barrier.", "known_errors": ["Our check against measurements, mostly quoted ones, had only lone atoms in pure metals, with no halogen and only two on a lattice site. It added the interstitials' zero-point energies. For the deepest H's energy against the enthalpy of solution in the bulk, in 14 cases (H), rev-vdW-DF2 was off by a mean 0.11 eV (24% of their mean size), and by 21% in the changes between them, which met our mark. The first figure is 42% in RPBE, 52% in BEEF-vdW and 23% in r²SCAN+rVV10. For the face's state against the deepest, beside the enthalpy of segregation, in 15 cases (C, S, Si and H), rev-vdW-DF2 was off by a mean 0.29 eV (23% of their mean size), and by 56% in the changes between them, which missed our mark. The first figure is 25% in RPBE, 25% in BEEF-vdW and 30% in r²SCAN+rVV10. Those on a lattice site were off by 0.70 eV (50%) and 0.75 eV (79%), against measurements that we had marked beforehand as weak.", "In random samples, the differences between a case's states and tops moved by a mean 0.01 eV (1% of their mean size) and at most 0.10 eV, in 174 cases, with two more k-points each way in rev-vdW-DF2. Lone atoms' formation energies then moved by a mean 0.01 eV (1% of their mean size) and at most 0.14 eV, in 171 cases. The Bader charges' grid wasn't tested.", "Our DFT code, a second code with its own datasets, differed on the energies between states and tops by a mean 0.02 eV (1% of their mean size) and at most 0.14 eV, in 122 cases, and in r²SCAN+rVV10 by a mean 0.02 eV (1% of their mean size) and at most 0.15 eV, in 122 cases. It didn't repeat the formation energies.", "On lattice sites, a larger slab moved those differences in rev-vdW-DF2 by a mean 0.11 eV (13% of their mean size) and at most 0.53 eV, in 18 cases, and the formation energies by a mean 0.09 eV (5% of their mean size) and at most 0.59 eV, in 20 cases.", "Between the atoms, a larger slab moved those differences in rev-vdW-DF2 by a mean 0.08 eV (4% of their mean size) and at most 0.37 eV, in 9 cases, and the formation energies by a mean 0.05 eV (4% of their mean size) and at most 0.20 eV, in 9 cases.", "With three times the starts, on the same potential, 1 of 119 states and 1 of 15 tops were new or over 0.05 eV lower."], "sites": [{"site_under_the_outermost_atoms_Å": 0.0, "the_guest_lies": "in the site", "formation_energy_eV": {"rev-vdW-DF2": -0.11, "RPBE": -0.06, "BEEF-vdW": -0.07, "r²SCAN+rVV10": -0.11, "range": "0.05 eV, of values near zero", "signs": "agree"}, "energy_over_that_at_4.6_Å_eV": {"rev-vdW-DF2": -1.17, "RPBE": -1.08, "BEEF-vdW": -1.14, "r²SCAN+rVV10": -1.2, "range": "0.12 eV, 10% of their mean size", "signs": "agree"}, "in_rev-vdW-DF2": {"move_off_the_site_Å": 0.41, "height_over_the_clean_face's_outermost_atoms_Å": 0.41, "nearest_neighbours_Å": {"Ta": [3.01, 3.01, 3.01, 3.01, 3.1, 3.1, 3.3, 3.3, 3.53, 3.53]}, "bader_charge_e": 1.2, "largest_move_of_a_film_atom_Å": 0.13, "it_and_its_neighbours_Å": "Mg 0.00 0.00 0.41; Ta 0.01 -2.98 -0.04; Ta -2.81 -0.98 -0.04; Ta -0.01 2.98 -0.05; Ta 2.81 0.98 -0.04; Ta -1.35 0.95 -2.22; Ta 1.35 -0.95 -2.22; Ta 2.67 -1.89 -0.01; Ta -2.67 1.89 -0.01; Ta -1.36 -1.93 -2.22; Ta 1.36 1.93 -2.22"}}, {"site_under_the_outermost_atoms_Å": 2.2, "the_guest_lies": "in the site", "formation_energy_eV": {"rev-vdW-DF2": 1.33, "RPBE": 1.31, "BEEF-vdW": 1.35, "r²SCAN+rVV10": 1.38, "range": "0.07 eV, 5% of their mean size", "signs": "agree"}, "energy_over_that_at_4.6_Å_eV": {"rev-vdW-DF2": 0.26, "RPBE": 0.29, "BEEF-vdW": 0.27, "r²SCAN+rVV10": 0.29, "range": "0.03 eV, 11% of their mean size", "signs": "agree"}, "in_rev-vdW-DF2": {"move_off_the_site_Å": 0.02, "height_over_the_clean_face's_outermost_atoms_Å": -2.26, "nearest_neighbours_Å": {"Ta": [2.87, 2.87, 2.88, 2.88, 2.88, 2.88, 2.91, 2.91, 3.24, 3.24, 3.28, 3.28, 3.3, 3.3]}, "bader_charge_e": 1.45, "largest_move_of_a_film_atom_Å": 0.07, "it_and_its_neighbours_Å": "Mg 0.00 0.00 -2.26; Ta -1.40 0.99 0.04; Ta 1.40 -0.99 0.04; Ta 2.72 0.95 -2.22; Ta -0.01 2.88 -2.22; Ta -2.72 -0.95 -2.22; Ta 0.01 -2.88 -2.22; Ta -1.37 0.97 -4.64; Ta 1.37 -0.97 -4.64; Ta 1.34 1.89 0.01; Ta -1.34 -1.89 0.01; Ta 1.34 1.90 -4.57; Ta -1.34 -1.90 -4.57; Ta -2.69 1.90 -2.25; Ta 2.69 -1.90 -2.25"}}, {"site_under_the_outermost_atoms_Å": 4.6, "the_guest_lies": "in the site", "formation_energy_eV": {"rev-vdW-DF2": 1.07, "RPBE": 1.02, "BEEF-vdW": 1.07, "r²SCAN+rVV10": 1.09, "range": "0.07 eV, 7% of their mean size", "signs": "agree"}, "in_rev-vdW-DF2": {"move_off_the_site_Å": 0.02, "height_over_the_clean_face's_outermost_atoms_Å": -4.56, "nearest_neighbours_Å": {"Ta": [2.92, 2.92, 2.92, 2.92, 2.92, 2.92, 2.93, 2.93, 3.29, 3.29, 3.29, 3.29, 3.32, 3.32]}, "bader_charge_e": 1.44, "largest_move_of_a_film_atom_Å": 0.09, "it_and_its_neighbours_Å": "Mg 0.00 0.00 -4.56; Ta 0.01 -2.92 -4.57; Ta 2.75 0.96 -4.57; Ta -2.75 -0.96 -4.57; Ta -0.01 2.92 -4.57; Ta 1.36 -0.97 -2.16; Ta -1.37 0.96 -2.16; Ta -1.37 0.97 -6.97; Ta 1.37 -0.97 -6.97; Ta 2.68 -1.90 -4.57; Ta 1.35 1.90 -2.24; Ta -2.69 1.90 -4.57; Ta -1.35 -1.90 -2.24; Ta -1.35 -1.91 -6.92; Ta 1.35 1.91 -6.92"}}], "doubts": ["Some of these results are doubtful; see the notes after them."], "notes_on_the_results": {"doubts": ["The state at 2.2 Å may be a magnet, as its test with spin gave no usable energy."]}, "run_times": ["rev-vdW-DF2 single points on a crystal at several volumes in VASP, 2 runs (1 to 2 atoms): 398 to 495 s each on 16 vCPUs (AMD EPYC).", "RPBE single points on a crystal at several volumes in VASP, 2 runs (1 to 2 atoms): 25 to 32 s each on 16 vCPUs (AMD EPYC).", "BEEF-vdW single points on a crystal at several volumes in VASP, 2 runs (1 to 2 atoms): 386 to 449 s each on 16 vCPUs (AMD EPYC).", "r²SCAN+rVV10 single points on a crystal at several volumes in VASP, 2 runs (1 to 2 atoms): 97 to 168 s each on 16 vCPUs (AMD EPYC).", "a search with the learned potential PET-MAD, 4 runs (48 atoms): 24 to 31 s each on 16 vCPUs (AMD EPYC, Intel Xeon).", "rev-vdW-DF2 relaxation of a slab in VASP, with the learned potential PET-MAD choosing the steps, 5 runs (48 atoms): 634 to 1,163 s each on 16 vCPUs (AMD EPYC, Intel Xeon).", "rev-vdW-DF2 single point on a slab in VASP, with Bader's charges by critic2, 4 runs (48 atoms): 451 to 942 s each on 16 vCPUs (AMD EPYC, Intel Xeon).", "RPBE, BEEF-vdW and r²SCAN+rVV10 single points on a slab in VASP, 4 runs (48 atoms): 1,860 to 2,838 s each on 16 vCPUs (AMD EPYC, Intel Xeon).", "rev-vdW-DF2 test for spin in VASP, 4 runs (48 atoms): 1,225 to 2,078 s each on 16 vCPUs (AMD EPYC, Intel Xeon)."]}